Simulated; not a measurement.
{"formula": "Ta5Nb", "space_group": "Cmmm", "property": "orbital make-up of the electronic states", "method": {"name": "r²SCAN, with Löwdin's projections of the states", "program": "our DFT code", "known_error": "In our tests on 61 crystals, our DFT code and VASP agreed within 0.05 eV on a centre and 1 point on a share nine times in ten, but another choice of orbitals often changes a share by 10 to 60% of itself, and typically moves a centre by 0.1 eV, or by 0.3 for an early metal's d and 0.7 for a metal's p."}, "notes": ["Our DFT code projects the states on free atoms' orbitals, made orthogonal by Löwdin's method, and our own script averages over energy, so counts and shares are approximate.", "A shell's centre is the mean energy of the middle 80% of its filled states, over all its element's atoms, and its marks are the means around their 10% and 90% points. Its count includes its share of the bonds, so a formally empty shell has one too.", "Energies are from the Fermi level, and states are counted down to −17 eV. A shell may have gaps between its marks, so its centre is a mean and needn't be a level. Weight in a distant band can pull a mark far out, and the centre too.", "Densities of states are of both spins, and are converged to about 5%, except beside narrow peaks and in dips. Those at the Fermi level are averaged over about 0.1 eV, so beside a steep edge they take in its tail.", "The rest of the states lies in shells that aren't named, such as most elements' outer s, or in no orbital, as between the atoms. Most metals' empty p shells aren't projected on, so their neighbours' counts and shares take in part of that weight.", "These states are calculated without spin–orbit coupling, which would split Ta 5d."], "structure": {"cell": {"a": 3.298, "b": 14.039, "c": 4.677}, "sites": [["Ta", "2a", 0, 0, 0], ["Ta", "4i", 0, 0.3327, 0], ["Ta", "4j", 0, 0.1663, 0.5], ["Nb", "2c", 0.5, 0, 0.5]], "relaxed_in": "r²SCAN", "starting_structure": "a calculated one from the Alexandria database"}, "values": {"filled_shells": {"Ta 5d": {"electrons_per_atom": 4.0, "centre_eV": -1.7, "lower_mark_eV": -3.7, "upper_mark_eV": -0.3}, "Nb 4d": {"electrons_per_atom": 4.3, "centre_eV": -1.68, "lower_mark_eV": -3.7, "upper_mark_eV": -0.3}}, "states_at_the_fermi_level_per_eV_per_atom": 1.27, "mean_states_per_eV_per_atom_in_ranges_from_the_fermi_level": {"−1.5 to 0 eV": 1.56, "−0.3 to 0 eV": 1.61, "0 to 0.3 eV": 1.08, "0 to 1.5 eV": 0.61}, "shares_at_the_fermi_level_percent": {"Ta 5d": 71, "Nb 4d": 14, "the rest": 15}, "states_at_the_fermi_level_per_eV_per_atom_of_its_element": {"Ta 5d": 1.07, "Nb 4d": 1.09}}, "ground_state": {"method": "r²SCAN", "program": "our DFT code", "energy_above_hull_meV_per_atom": 9, "magnetic_order": "none"}, "notes_on_the_results": {"notes": ["Within 1.5 eV of the Fermi level the density of states, per eV and atom and averaged over about 0.1 eV, is highest (2.19) at −1.45 eV. It stays above half of that from −1.68 to +0.13 eV, which reaches beyond those 1.5 eV. Within 1.5 eV of the Fermi level it is lowest (0.28) at +1.15 eV."]}, "run_times": {"this_property": ["Our DFT code, r²SCAN single point with density of states (6 atoms, 968 k-points, 5,600-point k-mesh for the density of states): 19 s on 16 vCPUs (AMD EPYC)."]}}